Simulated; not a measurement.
{"series": "abstraction by a radical, as the face changes (reaction: Cl(g) + H* → HCl(g); crystal: diamond; cover of the other sites: H; at a surface C atom)", "what_changes": "the face", "about": "These values are gathered from the members' own records, and the series may have further members that aren't given here. A pair of members is compared in the methods that have both. The methods disagree on it if two put it in opposite orders, each by more than any stated margin, and it's otherwise too close to tell if one is within that margin. Signs are counted likewise. A percentage is null where the mean size is within the margin. Agreement between methods doesn't show that they're right.", "quantities": [{"quantity": "the largest rise on the whole way from the reactants to the products, any desorption included, in eV", "methods_and_checks": ["Plane-wave PAW DFT on slabs in the DFT code, with no zero-point terms. A learned potential proposed the structures, r²SCAN+rVV10 converged them, and any other method is a single point on those. This sort of step missed our check against measurements. Against 3 measured activation energies for an H atom to take hydrogen from silicon or diamond, with zero-point terms added and the lowest of our mechanisms for each, r²SCAN+rVV10 was off by 0.15 eV on average (131% of their mean size), and too low in each. Most of that error is diamond's, as silicon has almost no barrier. RPBE has no dispersion term, so can put a state that dispersion binds, as it does a large adsorbed molecule, far too high. The methods' agreement is therefore also counted without it. A value “on a cluster” is a hybrid's on the slab, corrected to the named method on a cluster that is cut from it, and so isn't independent of that hybrid's."], "members": [{"member": "(001)-2×1", "note": "No saddle was found.", "r²SCAN+rVV10": 0.86, "HSE06-D3(BJ)": 0.66, "rev-vdW-DF2": 1.04, "RPBE": 0.66}, {"member": "(110)", "note": "No saddle was found. Its own record lists a doubt. The program warned of one of its states in HSE06-D3(BJ).", "r²SCAN+rVV10": 0.87, "HSE06-D3(BJ)": 0.53, "rev-vdW-DF2": 1.02, "RPBE": 0.63}, {"member": "(111)", "note": "No saddle was found. The program warned of one of its states in HSE06-D3(BJ).", "r²SCAN+rVV10": 1.02, "HSE06-D3(BJ)": 0.68, "rev-vdW-DF2": 1.15, "RPBE": 0.8}], "agreement": {"margin": 0.03, "all methods but RPBE": {"on_each_member's_sign": {"agree": 3, "disagree": 0}, "on_each_pair's_order": {"agree": 1, "disagree": 0, "too_close_to_tell": 2}}, "all methods": {"on_each_member's_sign": {"agree": 3, "disagree": 0}, "on_each_pair's_order": {"agree": 1, "disagree": 0, "too_close_to_tell": 2}}, "HSE06-D3(BJ) against r²SCAN+rVV10": {"on_each_member's_sign": {"agree": 3, "disagree": 0}, "on_each_pair's_order": {"agree": 1, "disagree": 0, "too_close_to_tell": 2}, "mean_difference": -0.293, "mean_absolute_difference_as_percent_of_the_mean_size": 32.0, "mean_absolute_difference_in_changes_between_members_as_percent_of_their_mean_size": 87.5}, "rev-vdW-DF2 against r²SCAN+rVV10": {"on_each_member's_sign": {"agree": 3, "disagree": 0}, "on_each_pair's_order": {"agree": 2, "disagree": 0, "too_close_to_tell": 1}, "mean_difference": 0.153, "mean_absolute_difference_as_percent_of_the_mean_size": 16.7, "mean_absolute_difference_in_changes_between_members_as_percent_of_their_mean_size": 31.3}, "RPBE against r²SCAN+rVV10": {"on_each_member's_sign": {"agree": 3, "disagree": 0}, "on_each_pair's_order": {"agree": 2, "disagree": 0, "too_close_to_tell": 1}, "mean_difference": -0.22, "mean_absolute_difference_as_percent_of_the_mean_size": 24.0, "mean_absolute_difference_in_changes_between_members_as_percent_of_their_mean_size": 25.0}}}, {"quantity": "the adsorption energy, in eV", "methods_and_checks": ["Plane-wave PAW DFT on slabs in the DFT code, with no zero-point terms. A learned potential proposed the structures, r²SCAN+rVV10 converged them, and any other method is a single point on those. This sort of step missed our check against measurements. Against 3 measured activation energies for an H atom to take hydrogen from silicon or diamond, with zero-point terms added and the lowest of our mechanisms for each, r²SCAN+rVV10 was off by 0.15 eV on average (131% of their mean size), and too low in each. Most of that error is diamond's, as silicon has almost no barrier. RPBE has no dispersion term, so can put a state that dispersion binds, as it does a large adsorbed molecule, far too high. The methods' agreement is therefore also counted without it. A value “on a cluster” is a hybrid's on the slab, corrected to the named method on a cluster that is cut from it, and so isn't independent of that hybrid's."], "members": [{"member": "(001)-2×1", "r²SCAN+rVV10": -0.89, "HSE06-D3(BJ)": -0.58, "rev-vdW-DF2": -1.0, "RPBE": -0.71}, {"member": "(110)", "note": "Its own record lists a doubt. In its adsorbed state the surface is already a radical, so the gas has begun to react. The program warned of one of its states in HSE06-D3(BJ).", "r²SCAN+rVV10": -1.29, "HSE06-D3(BJ)": -0.81, "rev-vdW-DF2": -1.38, "RPBE": -1.11}, {"member": "(111)", "note": "The program warned of one of its states in HSE06-D3(BJ).", "r²SCAN+rVV10": -1.23, "HSE06-D3(BJ)": -0.78, "rev-vdW-DF2": -1.31, "RPBE": -1.07}], "agreement": {"margin": 0.03, "all methods but RPBE": {"on_each_member's_sign": {"agree": 3, "disagree": 0}, "on_each_pair's_order": {"agree": 2, "disagree": 0, "too_close_to_tell": 1}}, "all methods": {"on_each_member's_sign": {"agree": 3, "disagree": 0}, "on_each_pair's_order": {"agree": 2, "disagree": 0, "too_close_to_tell": 1}}, "HSE06-D3(BJ) against r²SCAN+rVV10": {"on_each_member's_sign": {"agree": 3, "disagree": 0}, "on_each_pair's_order": {"agree": 2, "disagree": 0, "too_close_to_tell": 1}, "mean_difference": 0.413, "mean_absolute_difference_as_percent_of_the_mean_size": 36.4, "mean_absolute_difference_in_changes_between_members_as_percent_of_their_mean_size": 42.5}, "rev-vdW-DF2 against r²SCAN+rVV10": {"on_each_member's_sign": {"agree": 3, "disagree": 0}, "on_each_pair's_order": {"agree": 3, "disagree": 0}, "mean_difference": -0.0933, "mean_absolute_difference_as_percent_of_the_mean_size": 8.2, "mean_absolute_difference_in_changes_between_members_as_percent_of_their_mean_size": 7.5}, "RPBE against r²SCAN+rVV10": {"on_each_member's_sign": {"agree": 3, "disagree": 0}, "on_each_pair's_order": {"agree": 3, "disagree": 0}, "mean_difference": 0.173, "mean_absolute_difference_as_percent_of_the_mean_size": 15.2, "mean_absolute_difference_in_changes_between_members_as_percent_of_their_mean_size": 5.0}}}, {"quantity": "the reaction energy, in eV", "methods_and_checks": ["Plane-wave PAW DFT on slabs in the DFT code, with no zero-point terms. A learned potential proposed the structures, r²SCAN+rVV10 converged them, and any other method is a single point on those. This sort of step missed our check against measurements. Against 3 measured activation energies for an H atom to take hydrogen from silicon or diamond, with zero-point terms added and the lowest of our mechanisms for each, r²SCAN+rVV10 was off by 0.15 eV on average (131% of their mean size), and too low in each. Most of that error is diamond's, as silicon has almost no barrier. RPBE has no dispersion term, so can put a state that dispersion binds, as it does a large adsorbed molecule, far too high. The methods' agreement is therefore also counted without it. A value “on a cluster” is a hybrid's on the slab, corrected to the named method on a cluster that is cut from it, and so isn't independent of that hybrid's."], "members": [{"member": "(001)-2×1", "r²SCAN+rVV10": -0.03, "CCSD(T) on a cluster": 0.24, "HSE06-D3(BJ)": 0.08, "rev-vdW-DF2": 0.04, "RPBE": -0.05, "ωB97M-V on a cluster": 0.19}, {"member": "(110)", "note": "Its own record lists a doubt.", "r²SCAN+rVV10": -0.42, "CCSD(T) on a cluster": -0.1, "HSE06-D3(BJ)": -0.28, "rev-vdW-DF2": -0.37, "RPBE": -0.48, "ωB97M-V on a cluster": -0.17}, {"member": "(111)", "r²SCAN+rVV10": -0.21, "CCSD(T) on a cluster": 0.08, "HSE06-D3(BJ)": -0.1, "rev-vdW-DF2": -0.15, "RPBE": -0.27, "ωB97M-V on a cluster": 0.01}], "agreement": {"margin": 0.03, "all methods but CCSD(T) on a cluster and RPBE and ωB97M-V on a cluster": {"on_each_member's_sign": {"agree": 2, "disagree": 0, "too_close_to_tell": 1}, "on_each_pair's_order": {"agree": 3, "disagree": 0}}, "all methods": {"on_each_member's_sign": {"agree": 1, "disagree": 2}, "on_each_pair's_order": {"agree": 3, "disagree": 0}}, "HSE06-D3(BJ) against r²SCAN+rVV10": {"on_each_member's_sign": {"agree": 2, "disagree": 0, "too_close_to_tell": 1}, "on_each_pair's_order": {"agree": 3, "disagree": 0}, "mean_difference": 0.12, "mean_absolute_difference_as_percent_of_the_mean_size": 54.5, "mean_absolute_difference_in_changes_between_members_as_percent_of_their_mean_size": 7.7}, "rev-vdW-DF2 against r²SCAN+rVV10": {"on_each_member's_sign": {"agree": 2, "disagree": 0, "too_close_to_tell": 1}, "on_each_pair's_order": {"agree": 3, "disagree": 0}, "mean_difference": 0.06, "mean_absolute_difference_as_percent_of_the_mean_size": 27.3, "mean_absolute_difference_in_changes_between_members_as_percent_of_their_mean_size": 5.1}, "CCSD(T) on a cluster against r²SCAN+rVV10": {"on_each_member's_sign": {"agree": 1, "disagree": 1, "too_close_to_tell": 1}, "on_each_pair's_order": {"agree": 3, "disagree": 0}, "mean_difference": 0.293, "mean_absolute_difference_as_percent_of_the_mean_size": 133.3, "mean_absolute_difference_in_changes_between_members_as_percent_of_their_mean_size": 12.8}, "RPBE against r²SCAN+rVV10": {"on_each_member's_sign": {"agree": 2, "disagree": 0, "too_close_to_tell": 1}, "on_each_pair's_order": {"agree": 3, "disagree": 0}, "mean_difference": -0.0467, "mean_absolute_difference_as_percent_of_the_mean_size": 21.2, "mean_absolute_difference_in_changes_between_members_as_percent_of_their_mean_size": 10.3}, "ωB97M-V on a cluster against r²SCAN+rVV10": {"on_each_member's_sign": {"agree": 1, "disagree": 0, "too_close_to_tell": 2}, "on_each_pair's_order": {"agree": 3, "disagree": 0}, "mean_difference": 0.23, "mean_absolute_difference_as_percent_of_the_mean_size": 104.5, "mean_absolute_difference_in_changes_between_members_as_percent_of_their_mean_size": 7.7}}}]}